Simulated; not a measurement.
{"formula": "MgZrWO6", "space_group": "P4_2nm", "property": "piezoelectric response", "method": {"name": "r²SCAN, from the Berry phases and stresses of strained cells, the Born charges and the vibrations at Γ, at 0 K", "program": "dft", "known_error": "In our tests of r²SCAN on three crystals like wurtzite, d₃₃ was 2 to 20% from the measured one, and a soft crystal's coefficients, or those whose electrons' and atoms' parts largely cancel, can be much further off."}, "notes": ["The coefficients are the independent ones of one domain, in Voigt's notation, with x along a and y in the plane of a and b. e is for a held strain, and d for a free crystal. Both change sign in the inverted crystal.", "The values leave out spin–orbit coupling.", "The remaining notes are on the crystal's structure and ground state.", "The gap in r²SCAN is typically 20 to 30% too narrow, by our tests."], "caution": "Some of these results are doubtful; see the notes after them.", "values": {"largest_longitudinal_e_C_per_m2": 0.37, "largest_longitudinal_d_pC_per_N": 1.6, "largest_shear_d_pC_per_N": 3.7, "size_of_hydrostatic_d_pC_per_N": 1.0, "largest_longitudinal_g_mV_m_per_N": 4.8, "largest_thickness_coupling_k2_percent": 0.1, "largest_shear_thickness_coupling_k2_percent": 0.3, "largest_clamped_film_e31f_C_per_m2": 0.3, "largest_harvesting_figure_GPa": 0.24, "e_C_per_m2": {"e15": -0.31, "e31": -0.14, "e33": -0.29}, "d_pC_per_N": {"d15": -3.7, "d31": -0.2, "d33": -0.6}, "elastic_constants_GPa": {"C11": 241, "C12": 156, "C13": 117, "C33": 382, "C44": 84.4, "C66": 171}}, "structure": {"cell": {"a": 4.75, "c": 9.275}, "sites": [["Mg", "2a", 0, 0, 0], ["Zr", "2a", 0, 0, 0.3316], ["W", "2a", 0, 0, 0.667], ["O", "4c", 0.1906, 0.1906, 0.5149], ["O", "4c", 0.1908, 0.1908, 0.8217], ["O", "4c", 0.2126, 0.2126, 0.1691]], "relaxed_in": "r²SCAN", "starting_structure": "a calculated one from the Alexandria database"}, "ground_state": {"method": "r²SCAN", "program": "dft", "energy_above_hull_meV_per_atom": 73, "magnetic_order": "none"}, "notes_on_the_results": {"notes": ["The longitudinal e is largest in size along any direction 43° from c, at −0.37 C/m². Of that, +0.01 comes from the electrons with the atoms held, and −0.38 from the atoms' shifts, to which the vibration at 311 cm⁻¹ (54% O and 42% W, by kinetic energy) gives −0.23.", "A plate's most nearly longitudinal thickness vibration has a coupling k² of up to 0.1%, with the plate's normal along (x, y, z) = (0.74, 0.00, 0.67). Along it, the static permittivity with the cell held is 37.8, and the stiffness against stretching is 291 GPa. A shear thickness vibration's k² is up to 0.3%, with the normal along any direction normal to c. Its motion is along (x, y, z) = (0.00, 0.00, 1.00) if the normal lies along x, with an e of 0.31 C/m² in size and a stiffness at zero field of 84.4 GPa. The static permittivity along that normal is 43.9.", "In a film that its substrate holds in the plane, the transverse coefficient e₃₁,f, which is the charge on its faces for a stretch in the plane, is up to 0.30 C/m² in size, with the film's normal along any direction 60° from c. With that normal, e₃₁,f is +0.29 C/m² for a stretch along (x, y, z) = (−0.50, 0.00, 0.87) if the normal lies between x and z, against +0.06 for one across that. Of the +0.29, −0.10 comes from the electrons with the atoms held, and +0.39 from the atoms' shifts, which follow the vibration at 282 cm⁻¹ (58% Mg and 34% O, by kinetic energy). The harvesting figure e₃₁,f²/ε is up to 0.24 GPa, with the normal along (x, y, z) = (0.60, 0.60, 0.52), where the film's relative permittivity is 40.2.", "In size, the largest longitudinal d is 1.6 pC/N, along any direction 51° from c. The largest voltage coefficient g of a plate with electrodes on its faces, which is d over the free crystal's permittivity, both along its normal, is 4.8 mV m/N, along any direction 46° from c. The largest shear coefficient of any cut is 3.7 pC/N in size, with the field along any direction normal to c, and the shear in a plane that contains the field. The hydrostatic coefficient, which is the polarisation that an equal pressure on all sides gives, is 1.0 pC/N in size. For a field along the polar axis, in whichever sense gives the larger result, the least of the three principal strain coefficients is 0.2 pC/N. That is no further from zero than its error of 0.8 pC/N, so its sign isn't settled."]}, "run_times": {"this_property": ["r²SCAN DFPT Γ-point phonons, permittivity and Born charges with their ground state (18 atoms, 64 k-points, further k-points of its own for the field's response): 26 s on 16 vCPUs (AMD EPYC).", "r²SCAN single point with Berry-phase polarisation, 5 runs (18 atoms, 108 k-points): 21 to 36 s each on 4 vCPUs (Intel Xeon), summing to 2.3 min.", "Together these used 16 vCPU-minutes."]}}